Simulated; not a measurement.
{"film": "amorphous In–Zn oxide (In:Zn = 2:1)", "defect": "an added H₂ molecule", "series": "H₂ molecules in amorphous In–Zn oxide (In:Zn = 2:1), from site to site", "method": "Plane-wave PAW DFT in our DFT code, at the one k-point (¼, ¼, ¼) and at the film's own fixed lattice. r²SCAN found the structures, with the middle of a smooth cutoff at 330 eV in the searches and then at 540 eV. HSE06, DD-PBE0 and HISS are single points at those structures, at 510 eV. DD-PBE0 has 1/ε∞ = 0.246 of exact exchange, by the film's calculated ε∞, and HISS is a double range-separated hybrid. An even number of electrons was relaxed without spin, and then tested for a lower magnetic state in r²SCAN, but in the hybrids only at saddles with a narrow gap. \"HSE06, relaxed\" is no single point, but has each structure converged again in HSE06. At each charge DFT relaxed starting structures about the site, and for a full shell that stayed there a learned potential proposed more. The lowest form at the site was taken, which needn't be the lowest in the cell. Where hops were searched, it then settled, step by step, into any lower minimum that it reaches with its electrons kept, either over less than 0.2 eV or, if that minimum is no hop away, by a way no higher than its lowest hop. Values are for the settled form unless they say otherwise. Only intact H₂ was searched, and a split pair may lie lower. Its turning is treated as a harmonic vibration, which is crude in a wide void. A formation energy has the Fermi level at the conduction edge, counts O from ½O₂ and H from ½H₂ at rest, and has Kumagai and Oba's correction for a charge's images. A level (q/q′) is the Fermi level at which those charges tie. Levels are counted from the same method's conduction edge in the perfect cell, with its atoms at rest, so a negative one is in the gap and a positive one in the band. That edge is at Γ, from a 2×2×2 mesh. Electrons that spread over more than a quarter of the atoms are the band's, and give no value. Atoms' shares and charges, lengths and harmonic wavenumbers are r²SCAN's. A free energy adds the ideal gas and three modes for each atom that comes or goes, and no other change in the film's vibrations or edges. To see whether the glass itself had relaxed, each full shell's form was undone, with any missing O put back in the best of up to 25 holes. A form one hop away wasn't, and may include such a gain. It's the end of one of the lowest few hops, and others may end lower. In, Ga and Zn count as bonded to O within 2.65, 2.35 and 2.5 Å, and to H within 2.45, 2.2 and 2.25. A bond to O is broken or made if it passes that by 0.15 Å on both sides. Coordinates are in Å from the O, the vacant site, the H or the middle of two H.", "film's_making": "The film is modelled by 8 cubic, periodic and stoichiometric cells of 168 atoms, with no surface and no hydrogen of their own. A learned potential cooled each from a melt, at 30 K/ps from 1,900 to 700 K, at no pressure. Most compositions were cooled more slowly, but those like this one then tend to crystallise. r²SCAN relaxed the cells to zero pressure, though a cube keeps a shear stress of about 1 GPa, and aged them: it put a vacancy (neutral, and +2) or a proton at each O, or a hydride beside each metal atom, relaxed, undid that and relaxed again, and kept any form that was over 0.04 eV lower with no O–O or metal–metal bond. A wider search can still find lower ones. A sputtered or ALD film isn't made so, and its structure may differ.", "known_errors": "At 34 sites r²SCAN's search was repeated with twice the effort and another seed. Of their 60 forms, 49 kept their energy within 0.05 eV. Seven came out lower, by up to 0.4 eV (about 30% of r²SCAN's gap), and four higher, by up to 0.75. Forms in five compositions were relaxed again in cells eight times as large, in r²SCAN at the lower cutoff and with no new search. Some bare vacancies then gave their electrons to the band, and fell by 0.4 to 1.5 eV (30% of r²SCAN's gap or more), so the small cell can hold forms that a film wouldn't. They were all three neutral ones whose filled level lay within 0.3 eV of the conduction edge, three of 13 from there to 0.7, and seven of nine at +1 within 0.6, but none of 13 deeper forms. With electrons kept at the defect, 39 levels moved by 0.05 eV (root mean square; 4% of that gap), and 81 formation energies by 0.06, but 20 others, in which more than five atoms move over 0.5 Å, by 0.18 (15%). At the same structures, 16 r²SCAN levels differed in VASP by 0.04 eV, and 40 formation energies by 0.07 (root mean squares; 3 and 5% of the gap). From each method's conduction edge, 29 levels lay on average 0.57 eV higher in r²SCAN than in the RPA with G₀W₀'s edge, and 0.40 higher in HSE06 (19 and 14% of G₀W₀'s gap). DD-PBE0's and HISS's differed from the RPA's by 2 and 5% of it (root mean squares), though their gaps are 17% wider.", "lab_check": "We found no measured energy of H₂ in such a film, so that is unchecked. In crystalline ZnO, r²SCAN's harmonic H–H stretch was 1.4% under the one that measured lines imply.", "cell": {"atoms": "In48 Zn24 O96", "side_Å": 13.02, "film's_density_g/cm³": 6.48}, "site": "cell 4, site 95, an O that was chosen beside its cell's widest void", "cell's_gap_eV": {"r²SCAN": 0.88, "HSE06": 1.9, "DD-PBE0": 2.55, "HISS": 2.79, "HSE06, relaxed": 1.97}, "charges": [{"charge": "0", "starting_structures": "33, of which 8 went to another place or bonding", "hydrogen_is": "H₂", "hydrogen": [{"nearest_O_Å": 2.082, "other_H_Å": 0.751, "Bader_charge_e": -0.05}, {"nearest_O_Å": 2.208, "other_H_Å": 0.751, "Bader_charge_e": 0.02}], "from_the_chosen_site_Å": 2.4, "film's_change": {"furthest_move": "O by 1.41 Å", "move_over_0.5_Å": "2 O and 1 Zn", "bonds_broken": "1 In–O and 2 Zn–O", "bonds_made": "1 In–O and 1 Zn–O"}, "atoms_within_3.5_Å_xyz": "H 0.17 0.16 -0.29; H -0.17 -0.16 0.29; O 1.35 1.11 -1.72; O -0.93 0.04 2.35; O 0.25 -2.53 0.78; O -1.58 -1.12 -1.88; In -1.87 0.98 -1.88; O -0.39 2.58 1.31; In 1.03 2.74 -0.42; In 0.81 1.30 2.55; In -2.18 1.50 1.51; O 2.37 1.74 1.06; In 2.74 -0.44 -1.74; In -0.48 -3.10 -1.10; O -0.77 2.77 -1.75; In -0.40 -1.95 2.72; O 3.06 -1.47 0.09; O -3.17 1.26 -0.27; O 1.86 -0.49 2.87", "H's_wavenumbers_cm⁻¹": [4211, 615, 559, 531, 432, 258], "formation_energy_eV": {"r²SCAN": 0.21, "HSE06": 0.31, "DD-PBE0": 0.3, "HISS": 0.18, "HSE06, relaxed": 0.33}, "to_add_for_a_free_energy_eV": {"for its H, against 0.05 bar of H₂": {"100 °C": 0.61}}}], "note_on_the_runs": "A run of rough relaxations has up to four, with the time of all and the steps of the longest.", "run_times": ["rough r²SCAN relaxations of a search, in our DFT code, 10 runs (168 to 170 atoms): 55 to 646 s each on 4 vCPUs (AMD EPYC).", "relaxations with a learned potential, and not DFT (170 atoms): 7 s on one shared H100.", "rough r²SCAN relaxations of a search, in our DFT code (168 atoms): 33 s on 8 vCPUs (AMD EPYC).", "r²SCAN relaxation and single point, in our DFT code, 3 runs (168 to 170 atoms): 150 to 225 s each on 8 vCPUs (AMD EPYC, Intel Xeon).", "single points in HSE06, DD-PBE0, HISS, with the search for lower states, in our DFT code, 2 runs (168 to 170 atoms): 36 to 42 s each on one H200.", "HSE06 relaxation and single point, in our DFT code (170 atoms): 30 s on one H100.", "r²SCAN force constants by finite differences, in our DFT code (170 atoms): 384 s on 8 vCPUs (AMD EPYC).", "the molecule H₂ in each method, in our DFT code (2 atoms): 141 s on 8 vCPUs (AMD EPYC).", "HSE06 relaxation and single point, in our DFT code (168 atoms): 23 s on one H200.", "single points in r²SCAN, HSE06, DD-PBE0, HISS, with the search for lower states, in our DFT code (168 atoms): 123 s on one H200.", "single points in HSE06, with the search for lower states, in our DFT code (168 atoms): 38 s on one H200."]}